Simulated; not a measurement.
{"formula": "SrPt2In2", "space_group": "I4/mmm", "property": "plasma frequency and Fermi velocity", "method": {"name": "r²SCAN", "program": "The DFT code and BoltzTraP2 26.3.1", "known_error": "In our tests on 28 metals, its plasma frequencies missed the measured ones by 13% in the median and were mostly too high, most of all in the magnets Fe and FeSn, at 1.7 and 2.6 times the measured."}, "notes": ["BoltzTraP2 interpolated the bands from 1183 irreducible k-points. The sums over the Fermi surface are at 300 K, without spin–orbit coupling. The plasma frequency is Drude's, unscreened. All electrons are taken to have one mean free path λ, which isn't calculated. Correlations that make electrons heavier are left out."], "caution": "The crystal's structure or ground state is in some doubt; see the notes after the results.", "values": {"plasma_frequency_eV": 5.82, "rms_fermi_velocity_1e5_m_per_s": 7.74, "resistivity_times_mean_free_path_1e-16_ohm_m2": 11.9, "lowest_plasma_frequency_eV": 5.46, "highest_plasma_frequency_eV": 5.99, "resistivity_times_mean_free_path_along_best_axis_1e-16_ohm_m2": 10.8, "resistivity_times_mean_free_path_along_worst_axis_1e-16_ohm_m2": 15.2}, "structure": {"cell": {"a": 4.455, "c": 11.656}, "sites": [["Sr", "2a", 0, 0, 0], ["Pt", "4e", 0, 0, 0.3874], ["In", "4d", 0, 0.5, 0.25]], "relaxed_in": "r²SCAN", "starting_structure": "a calculated one from the Alexandria database"}, "ground_state": {"method": "r²SCAN", "program": "dft", "energy_above_hull_meV_per_atom": 11, "magnetic_order": "none"}, "notes_on_the_results": {"notes": ["The plasma frequency is 5.99 eV in the ab plane and 5.46 along c, with a root mean square of 5.82. On their own k-mesh, these sums have 0.50 states per eV and atom at the Fermi level.", "The resistivity times λ is 10.8 × 10⁻¹⁶ Ω m² in the ab plane and 15.2 along c, with a harmonic mean of 11.9.", "The remaining notes are on the crystal's structure and ground state.", "The crystal lies 11 meV per atom above another structure of this formula, one from Alexandria in space group P2_1/m."]}, "run_times": {"this_property": ["r²SCAN single point with band energies, 5 runs (5 atoms, 400 k-points): from 10 s (bands at 87 k-points) to 33 s (bands at 320 k-points) on 4 vCPUs (AMD EPYC), summing to 1.8 min.", "r²SCAN single point with band energies, 2 runs (5 atoms, 400 k-points): 8 s (bands at 444 k-points) and 11 s (bands at 1,183 k-points) on 16 vCPUs (AMD EPYC).", "BoltzTraP2, band interpolation and Boltzmann transport, 4 runs (5 atoms, 5 bands): from 9 s (87 irreducible k-points) to 18 s (1,183 irreducible k-points) on 4 vCPUs (AMD EPYC), summing to 50 s.", "Together these used 16 vCPU-minutes."]}}